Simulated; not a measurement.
{"formula": "InAlS3", "space_group": "Cmc2_1", "property": "relaxed structure and formation energy", "method": {"name": "r²SCAN+rVV10", "program": "dft", "known_error": "On layered crystals in our tests, it missed measured formation enthalpies by 0.08 eV per atom and volumes by 1.9% on average. Its competing phases and elements may have used any of our builds. Put on one zero, their energies agreed within 0.13 meV per atom in nine of ten, but about one magnetic run in fifty ended in another state."}, "notes": ["A learned potential took the relaxation's first steps, and DFT finished it. No distortion of lower symmetry was looked for, except any that an order of spins or orbitals brings, so the crystal may be unstable against one.", "The hull is built from a list of measured and predicted phases of these elements, in the same method. Most of those were relaxed by a learned potential and then loosely by DFT, which in a few left the potential's cell as it was.", "A label such as S1 counts that element's sites, in the structure's order.", "The formation energy is relative to fcc In, fcc Al and orthorhombic S₈.", "The gap in r²SCAN+rVV10 is typically 20 to 30% too narrow, by our tests."], "values": {"formation_energy_eV_per_atom": -1.014, "energy_above_hull_meV_per_atom": 3, "cohesive_energy_eV_per_atom": 4.14, "band_gap_eV": 2.49, "gap_is_direct": false, "least_direct_gap_eV": 2.58, "density_g_per_cm3": 3.55, "volume_Å3_per_atom": 22.26, "magnetic_order": "none", "dimensions_of_bonding": 2, "is_polar": true, "nearest_neighbours_Å": {"Al–S": 2.22, "In–S": 2.54}, "neighbours": {"In": "6 S at 2.54 to 2.68 Å [InS₆ octahedron, angles 82 to 97°]", "Al": "4 S (1 at 2.22, 2 at 2.28 and 1 at 2.30 Å) [AlS₄ tetrahedron, angles 101 to 123°]", "S1": "2 Al at 2.28 Å (111° apart) and 1 In at 2.68 Å", "S2": "1 Al at 2.30 Å and 3 In (1 at 2.65 and 2 at 2.67 Å)", "S3": "1 Al at 2.22 Å and 2 In at 2.54 Å"}, "shortest_distances_of_other_pairs_Å": {"In–Al": 3.44, "In–In": 3.76, "Al–Al": 3.76}, "lowest_mixture_of_other_formulas": [{"formula": "Al2S3", "space_group": "I4_1/amd", "share_of_atoms": 0.5, "formation_energy_eV_per_atom": -1.26, "structure_is_from": "the Materials Project"}, {"formula": "In2S3", "space_group": "I4_1/amd", "share_of_atoms": 0.5, "formation_energy_eV_per_atom": -0.772, "structure_is_from": "the Materials Project"}], "energy_above_that_mixture_meV_per_atom": 3}, "structure": {"cell": {"a": 3.763, "b": 19.274, "c": 6.139}, "sites": [["In", "4a", 0, 0.1665, 0], ["Al", "4a", 0, 0.3857, 0.0603], ["S", "4a", 0, 0.065, 0.7016], ["S", "4a", 0, 0.2808, 0.2391], ["S", "4a", 0, 0.3949, 0.6996]], "relaxed_in": "r²SCAN+rVV10", "before_relaxation": {"source": "a calculated one from the Alexandria database", "space_group": "Cmc2_1", "cell": {"a": 3.782, "b": 20.802, "c": 6.213}, "sites": [["In", "4a", 0, 0.1704, 0], ["Al", "4a", 0, 0.3766, 0.0606], ["S", "4a", 0, 0.0764, 0.6995], ["S", "4a", 0, 0.2792, 0.2399], ["S", "4a", 0, 0.3869, 0.7015]]}}, "notes_on_the_results": {"notes": ["Through its 6 S, In shares edges with 2 In and 2 Al, and corners with 4 In (In–S–In 130°) and 3 Al. Through its 4 S, Al shares edges with 2 In, and corners with 3 In and 2 Al (Al–S–Al 111°).", "The strongest bonds, judged by their lengths, form layers, and the shortest contact between those is S–S at 3.78 Å.", "Another structure of this formula, one from the Materials Project in space group P6_1, lies 1 meV per atom above the crystal, which counts as a tie, and its volume is about 4% larger.", "No moments survive from a start with parallel spins.", "The band gap is indirect, from a point near k = (0.14, 0.35, 0) to Γ. At their nearest, the two edges' k-points lie 0.25 Å⁻¹ apart. The least direct gap lies at Γ. Here k is in the reciprocal axes of the conventional cell."]}, "run_times": {"relaxation_and_ground_state": ["The learned potential PET-MAD, first guess at the structure, which DFT may not use (10 atoms): 11 s on 4 vCPUs (AMD EPYC).", "r²SCAN+rVV10 single point (10 atoms, 40 k-points, spin-polarised): 17 s on 4 vCPUs (AMD EPYC).", "r²SCAN+rVV10 relaxation (10 atoms, 40 k-points, 8 steps): 23 s on 4 vCPUs (AMD EPYC).", "r²SCAN+rVV10 relaxation (10 atoms, 200 k-points, 2 steps): 7 s on 16 vCPUs (AMD EPYC).", "r²SCAN+rVV10 single point with band energies, 3 runs (10 atoms, 40 k-points): from 10 s (bands at 10 k-points) to 20 s (bands at 63 k-points) on 4 vCPUs (AMD EPYC), summing to 41 s.", "Together these used 8.0 vCPU-minutes."]}}